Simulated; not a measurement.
{"formula": "Mn2P", "space_group": "P-62m", "property": "orbital make-up of the electronic states", "method": {"name": "r²SCAN, with Löwdin's projections of the states", "program": "our DFT code", "known_error": "In our tests on 61 crystals, our DFT code and VASP agreed within 0.05 eV on a centre and 1 point on a share nine times in ten, but another choice of orbitals often changes a share by 10 to 60% of itself, and typically moves a centre by 0.1 eV, or by 0.3 for an early metal's d and 0.7 for a metal's p."}, "notes": ["Our DFT code projects the states on free atoms' orbitals, made orthogonal by Löwdin's method, and our own script averages over energy, so counts and shares are approximate.", "A shell's centre is the mean energy of the middle 80% of its filled states, over all its element's atoms, and its marks are the means around their 10% and 90% points. Its count includes its share of the bonds, so a formally empty shell has one too.", "Energies are from the Fermi level, and states are counted down to −12 eV, or −17 for P 3p. A shell may have gaps between its marks, so its centre is a mean and needn't be a level. Weight in a distant band can pull a mark far out, and the centre too.", "Densities of states are of both spins, and are converged to about 5%, except beside narrow peaks and in dips. Those at the Fermi level are averaged over about 0.1 eV, so beside a steep edge they take in its tail.", "The rest of the states lies in shells that aren't named, such as most elements' outer s, or in no orbital, as between the atoms. Most metals' empty p shells aren't projected on, so their neighbours' counts and shares take in part of that weight.", "The remaining notes are on the crystal's structure and ground state.", "A real form can lie above another if it is made at high pressure or temperature. DFT can also misrank two forms, as r²SCAN puts rutile above anatase, and hcp Co above bcc.", "r²SCAN can give a metal moments that are too large, or that the real one lacks, and can choose the wrong order.", "r²SCAN's large moments on Mn made several metals' volumes over 5% too large in our tests."], "caution": "The crystal's structure or ground state is in some doubt; see the notes after the results.", "structure": {"cell": {"a": 6.162, "c": 3.405}, "sites": [["Mn", "3f", 0.4068, 0, 0], ["Mn", "3g", 0.7437, 0, 0.5], ["P", "1a", 0, 0, 0], ["P", "2d", "1/3", "2/3", 0.5]], "relaxed_in": "r²SCAN", "starting_structure": "a measured one from the Crystallography Open Database"}, "values": {"filled_shells": {"Mn 3d": {"electrons_per_atom": 5.8, "centre_eV": -2.49, "lower_mark_eV": -5.1, "upper_mark_eV": -0.6}, "P 3p": {"electrons_per_atom": 3.9, "centre_eV": -5.11, "lower_mark_eV": -7.1, "upper_mark_eV": -2.1}}, "states_at_the_fermi_level_per_eV_per_atom": 0.48, "mean_states_per_eV_per_atom_in_ranges_from_the_fermi_level": {"−1.5 to 0 eV": 0.79, "−0.3 to 0 eV": 0.67, "0 to 0.3 eV": 0.44, "0 to 1.5 eV": 0.53}, "shares_at_the_fermi_level_percent": {"Mn 3d": 82, "P 3p": 9, "the rest": 10}, "states_at_the_fermi_level_per_eV_per_atom_of_its_element": {"Mn 3d": 0.59, "P 3p": 0.12}}, "ground_state": {"method": "r²SCAN", "program": "our DFT code", "energy_above_hull_meV_per_atom": 13, "magnetic_order": "ferrimagnetic", "kind_of_order_is_decided_in_this_method": false}, "notes_on_the_results": {"notes": ["Within 1.5 eV of the Fermi level the density of states, per eV and atom and averaged over about 0.1 eV, is highest (0.97) at −1.35 eV. It stays above half of that from −2.98 to −0.03 eV. Within 1.5 eV of the Fermi level it is lowest (0.30) at +0.75 eV.", "The remaining notes are on the crystal's structure and ground state.", "The crystal lies 13 meV per atom above another structure of this formula, one built by analogy with a form of V₂P, in space group Pnma.", "The magnetic order is undecided, since the lowest states are too close to rank with confidence.", "A non-collinear magnetic order, of which none was calculated, is likely to be lower.", "In its magnetic order, a distortion shifts atoms by up to 0.10 Å, which is averaged out in the structure that is given."]}, "run_times": {"this_property": ["Our DFT code, r²SCAN single point with density of states (9 atoms, 490 k-points, 2,736-point k-mesh for the density of states, spin-polarised): 2.0 min on 16 vCPUs (Intel Xeon)."]}}